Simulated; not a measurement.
{"formula": "La2ZnP", "space_group": "Cmcm", "property": "magnetic ground state among collinear orders", "method": {"name": "r²SCAN+rVV10", "program": "dft", "known_error": "On metals with no moment on V to Ni or in an f shell in our tests, it told rightly whether a magnet has a net moment or is an antiferromagnet in 4 of 7, gave moments to 7 of 18 that have no magnetic order, and made weak magnets' moments several times too large. Its competing phases and elements may have used any of our builds. Put on one zero, their energies agreed within 0.13 meV per atom in nine of ten, but about one magnetic run in fifty ended in another state."}, "notes": ["The moments are spins alone, and a site's is that within a sphere whose radius is about 0.4 of its atom's shortest bond.", "A label such as La1 counts that element's sites, in the structure's order.", "The polarisation is averaged over about 0.1 eV."], "caution": "Some of these results are doubtful; see the notes after them.", "values": {"magnetic_order": "ferromagnetic", "kind_of_order_is_decided_in_this_method": true, "net_moment_μB_per_formula_unit": 0.65, "magnetisation_T": 0.068, "site_moments_μB": {"La1": 0.13, "Zn": 0.05}, "spin_polarisation_at_fermi_level_percent": 26, "list_of_orders": [{"order": "parallel spins", "energy_meV_per_magnetic_atom": 0}, {"order": "no moments", "energy_meV_per_magnetic_atom": 20}]}, "structure": {"cell": {"a": 4.177, "b": 24.83, "c": 4.322}, "sites": [["La", "4c", 0, 0.0718, 0.25], ["La", "4c", 0, 0.309, 0.25], ["Zn", "4c", 0, 0.4683, 0.25], ["P", "4c", 0, 0.1894, 0.25]], "relaxed_in": "r²SCAN+rVV10", "starting_structure": "a calculated one from the Alexandria database"}, "ground_state": {"method": "r²SCAN+rVV10", "program": "dft", "energy_above_hull_meV_per_atom": 47}, "notes_on_the_results": {"notes": ["By their coarse meshes of k-points, the list's energies can be several meV off.", "DFT often gives a metal weak moments that the real one lacks, so this one's may not be real.", "This is the lowest state found from seven collinear starts. The list's distances and energies, per magnetic atom, are from rougher runs with fewer k-points, on the structure relaxed from parallel spins. With the two compared states relaxed and with the full k-points, the best other state lies 22 meV per magnetic atom higher. Most of the moment lies outside the spheres of the atoms that count as magnetic, so these energies aren't couplings between those atoms' spins. The atoms that count as magnetic here are half of the La."]}}